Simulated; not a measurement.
{"formula": "YAgOS", "space_group": "R-3m", "property": "Bader charges", "method": {"name": "r²SCAN, with Bader's analysis of the density", "program": "our DFT code", "known_error": "In our tests on over 100 crystals, our DFT code's and VASP's mean charges of an element differed by 0.01 e in the median, and by about 0.3 e at most, in perchlorates, where our DFT code's match a calculation with all the electrons."}, "notes": ["A Bader charge is not an oxidation state: in a salt it's usually smaller, and in an alloy it also counts how the atoms share the space.", "Our own script averages the atoms' charges, and gives any maximum of the density on a bond between two like atoms of a non-metal or metalloid to those atoms.", "The remaining notes are on the crystal's structure and ground state.", "r²SCAN puts Cu's and Ag's filled d levels too high, so such a compound's gap is typically 0.6 to 1.1 eV too narrow, and can close."], "structure": {"cell": {"a": 3.907, "c": 31.575}, "sites": [["Ag", "6c", 0, 0, 0.1931], ["Y", "6c", 0, 0, 0.3775], ["O", "6c", 0, 0, 0.3067], ["S", "6c", 0, 0, 0.1013]], "relaxed_in": "r²SCAN", "starting_structure": "a calculated one from the Alexandria database"}, "values": {"mean_charges_e": {"Ag": 0.39, "Y": 2.16, "O": -1.44, "S": -1.11}, "mean_basin_volumes_Å3": {"Ag": 18.1, "Y": 13.3, "O": 15.0, "S": 23.1}}, "ground_state": {"method": "r²SCAN", "program": "our DFT code", "energy_above_hull_meV_per_atom": 69, "magnetic_order": "none"}, "run_times": {"this_property": ["Our DFT code, r²SCAN single point with Bader charges (8 atoms, 338 k-points): 10 s on 4 vCPUs (AMD EPYC)."]}}